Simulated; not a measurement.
{"material": "A free film of brookite (Pbca) TiO2 with (001) faces, 5 layers of cations thick, at its crystal's own lattice, bare", "series": ["A free film of brookite (Pbca) TiO2 with (001) faces, at its crystal's own lattice, bare. What changes is the thickness."], "method": "Plane-wave PAW DFT in VASP 6.6.1, with static nuclei and a 600 eV cutoff, on a neutral periodic film of Ti20O40 with 14 Å of vacuum and a dipole correction. It was cut from the crystal's r²SCAN+rVV10 structure (indexed on a cell of 9.167, 5.441 and 5.123 Å at 90.0°, 90.0° and 90.0°), with a face of 5.441 × 9.167 Å at 90.0°. Energies are on a 2×1 k-mesh that is shifted off Γ. Levels are on a 2×2 one with Γ, which can miss a band's edge, and so are HSE06's energies, as differences from r²SCAN+rVV10's. One-shot HSE06 is HSE06's energy and levels on r²SCAN+rVV10's orbitals, without self-consistency. There is no vibrational energy, substrate or electrode. The learned potential PET-MAD, with an electrostatic term of ours, relaxed 667 arrangements of a face on 2 cuts of the crystal, with the inside held, and then 45 whole films. It also relaxed 5 starts made from the forms that like films take at another thickness or strain, in a smaller cell or in a like compound. With steps from PET-MAD, r²SCAN+rVV10 relaxed 6 structures, and this is the lowest that keeps the phase. The others ended +0.11, +0.60, +0.65, +0.78 and +0.81 eV from it. No larger cell was searched, and no other phase unless this film or a like one fell into it. Every atom was free, with no symmetry. The other functionals' values are single points on that structure and on its crystal's. By our own marks, a film keeps its phase if at most a twentieth of its middle layers' bonds break, as few are new, and as vectors they lie within 0.35 Å of the crystal's on average. A bond that moves by over 1.2 Å counts as broken.", "known_errors": ["r²SCAN+rVV10's bare surface energies, as means over Wulff shapes, against 17 measured on oxides, nearly all by calorimetry on powders: 28% off on average (our mark is 25%), and 7 are too large in size; the changes between them are 79% off (mark 50%), and 37 of 49 go the right way. This missed our marks. The measurements disagree too: monoclinic ZrO2 has 3.45 J/m² by its heat of solution (Radha et al., 2009), and 1.93 by that of adsorbing water (Drazin and Castro, 2015).", "r²SCAN+rVV10's shifts of the outer atoms, against 18 from diffraction on TiO2, Al2O3, MgO and ZnO: 64% off on average (our mark is 40%), and 12 are too large in size; 16 of 18 have the right sign. This missed our marks.", "The crystals' ionisation energies in HSE06, one-shot or self-consistent, against 9 from photoemission on oxides and GaN: 7% off on average (our mark is 10%), and 3 are too large in size; the changes between them are 71% off (mark 50%), and 24 of 27 go the right way. This missed our marks.", "A search with twice the effort, from another seed, found a lower form, by over 0.02 J/m², in 0 of 40 bare films that keep their phase. The largest gain was 0.00 J/m², or 0% of their mean surface energy.", "The records give the forms so found, but a film with no such start may have missed as much.", "In PBEsol, Quantum ESPRESSO's energies for each area differ from VASP's by 1.1% on average, in 82 of our bare films.", "On average over the 83 of our bare TiO2 films that had both, one-shot HSE06 differs from self-consistent HSE06 by 1.2% in the energy for each area, -0.04 eV (-0.4%) in the ionisation energy and +0.40 eV (+10.1%) in the gap.", "All these functionals put the anatase, brookite and α-PbO₂-type crystals under rutile, but calorimetry has the first two 27 and 7 meV per cation over it (Ranade et al., 2002), so comparisons of TiO2's phases are biased against rutile."], "thickness_at_the_crystal's_density_nm": 1.28, "r²SCAN+rVV10_phase": "Of the 48 bonds that its middle has as cut, it has broken 0, and it has made 0 new. As vectors they lie 0.13 Å from the crystal's. The coordination there is 5.8. So it keeps its phase.", "energies": {"about": "The film's energy over that of its crystal, for the area of its two faces, so it's their mean.", "surface_energy_J_per_m2": {"r²SCAN+rVV10": 1.308, "r²SCAN": 1.026, "PBEsol": 0.905, "LDA": 1.212, "one-shot HSE06": 0.786, "spread_as_percent_of_the_main_value": 40}, "the_compound's_usual_phase": "rutile (P4₂/mnm)", "the_film's_energy_over_that_phase's_crystal_meV_per_cation": {"r²SCAN+rVV10": 391.6, "r²SCAN": 290.7, "PBEsol": 239.9, "LDA": 345.5, "one-shot HSE06": 202.1}, "its_own_crystal's_part_of_that_meV_per_cation": {"r²SCAN+rVV10": -15.8, "r²SCAN": -28.7, "PBEsol": -41.9, "LDA": -31.7, "one-shot HSE06": -42.7}}, "r²SCAN+rVV10_stress": {"about": "The film's stress beyond its crystal's, as the mean of its two faces. It's positive where a face would shrink, and x is along the cell's first axis.", "surface_stress_N_per_m": {"xx": -1.42, "yy": -1.99, "xy": -0.02}}, "levels_eV": {"the_top's_vacuum_over_the_bottom's": {"r²SCAN+rVV10": 0.0, "r²SCAN": 0.0, "PBEsol": 0.0, "LDA": 0.0}, "about_the_edges": "Against the vacuum beside each face. The film's own edges are its last filled and first empty levels, wherever in the film they lie. The crystal's edges are those of the bulk, placed by the mean potential at the middle layers' cations, so they leave out surface states and confinement.", "the_film's_own_edges": {"r²SCAN+rVV10": {"top": {"ionisation_energy": 8.59, "electron_affinity": 5.96}, "bottom": {"ionisation_energy": 8.59, "electron_affinity": 5.96}, "gap": 2.62}, "one-shot HSE06": {"top": {"ionisation_energy": 9.3, "electron_affinity": 5.11}, "bottom": {"ionisation_energy": 9.3, "electron_affinity": 5.11}, "gap": 4.19}}, "the_crystal's_edges": {"r²SCAN+rVV10": {"top": {"ionisation_energy": 8.86, "electron_affinity": 6.14}, "bottom": {"ionisation_energy": 8.86, "electron_affinity": 6.15}, "gap": 2.72}, "one-shot HSE06": {"top": {"ionisation_energy": 9.56, "electron_affinity": 5.32}, "bottom": {"ionisation_energy": 9.56, "electron_affinity": 5.32}, "gap": 4.24}}}, "r²SCAN+rVV10_structure": {"about": "Coordinations are Hoppe's effective ones, with their weighted bond lengths. An anion's charge is Bader's, with its hydrogens'. A face's anions are those down to 1.2 Å under its outer layer of cations. As cut, each layer has cations at more than one height, and the spacings are between the layers' mean heights, not between single planes.", "space_group_within_0.05_A": "P2_1/c", "its_cut_leaves_two_like_faces": true, "the_crystal": {"coordination": 5.8, "bond_A": 1.943, "bader_charge_e": 2.35, "anions": ["16 O on 3 cations at 1.96 Å, -1.18 e"]}, "layers_of_cations_from_the_top": {"coordination": [4.1, 5.1, 5.8, 5.1, 4.1], "bond_A": [1.84, 1.91, 1.941, 1.91, 1.84], "bader_charge_e": [2.27, 2.31, 2.35, 2.31, 2.27]}, "spacings_between_them_A": [2.554, 2.554], "their_changes_from_the_crystal's_percent": [12.2, -0.3, -0.3, 12.2], "each_face's_anions_and_any_foreign_ones_inside": {"top": ["8 O on 2 cations at 1.82 Å, -1.11 e"], "bottom": ["8 O on 2 cations at 1.82 Å, -1.11 e"]}, "cell_A": [[5.441, 0.0, 0.0], [0.0, 9.167, 0.0], [0.0, 0.0, 28.3]], "fractional_positions": {"O": "0.7138 0.2791 0.7519; 0.2138 0.2204 0.7518; 0.9734 0.5016 0.7007; 0.4739 0.9983 0.7006; 0.0558 0.7897 0.6890; 0.5556 0.7100 0.6890; 0.3117 0.2969 0.6681; 0.8117 0.2033 0.6681; 0.1521 0.9933 0.6238; 0.6526 0.5065 0.6237; 0.8831 0.7289 0.5996; 0.3833 0.7712 0.5995; 0.6187 0.2246 0.5822; 0.1189 0.2750 0.5821; 0.3428 0.4931 0.5599; 0.8429 0.0069 0.5598; 0.8458 0.5061 0.5329; 0.3456 0.9939 0.5328; 0.1022 0.7708 0.5081; 0.6019 0.7288 0.5080; 0.3973 0.2711 0.4920; 0.8970 0.2291 0.4919; 0.6537 0.0059 0.4672; 0.1535 0.4937 0.4671; 0.1563 0.9930 0.4402; 0.6564 0.5067 0.4401; 0.8804 0.7248 0.4179; 0.3806 0.7753 0.4178; 0.6160 0.2287 0.4005; 0.1161 0.2710 0.4004; 0.3467 0.4934 0.3763; 0.8471 0.0065 0.3762; 0.6876 0.7029 0.3319; 0.1876 0.7966 0.3319; 0.4437 0.2898 0.3110; 0.9435 0.2101 0.3110; 0.5255 0.0016 0.2994; 0.0260 0.4982 0.2992; 0.7856 0.7794 0.2482; 0.2857 0.7207 0.2481", "Ti": "0.9810 0.3101 0.7162; 0.4812 0.1898 0.7161; 0.8402 0.6487 0.6675; 0.3402 0.8511 0.6674; 0.9311 0.1387 0.6112; 0.4313 0.3613 0.6112; 0.0873 0.8624 0.5693; 0.5873 0.6374 0.5692; 0.1014 0.3752 0.5217; 0.6017 0.1246 0.5217; 0.8978 0.6247 0.4783; 0.3976 0.8753 0.4783; 0.4119 0.3624 0.4308; 0.9120 0.1375 0.4307; 0.5681 0.6386 0.3888; 0.0682 0.8612 0.3888; 0.6591 0.1487 0.3325; 0.1592 0.3511 0.3325; 0.5183 0.8101 0.2839; 0.0184 0.6898 0.2838"}}, "notes_on_the_results": {"doubts": ["It lies on another cut of the crystal than the one that breaks the fewest bonds, on which it ended higher or left its phase. Like films may lie on either cut, and a difference between them can be mainly due to that."]}, "run_times": ["a crystal's r²SCAN+rVV10 relaxation in VASP, with steps from PET-MAD, 2 runs (12 to 24 atoms): 394 to 976 s each on 16 vCPUs (AMD EPYC, Intel Xeon).", "a search of the faces with the learned potential PET-MAD, 3 runs (60 atoms): 117 to 356 s each on 16 vCPUs (AMD EPYC, Intel Xeon).", "a film's r²SCAN+rVV10 relaxation in VASP, with steps from PET-MAD, 6 runs (60 atoms): 537 to 1,299 s each on 16 vCPUs (AMD EPYC, Intel Xeon).", "relaxations with the learned potential PET-MAD, 3 runs (60 atoms): 19 to 44 s each on 8 vCPUs (AMD EPYC, Intel Xeon).", "a film's single points in VASP, in r²SCAN+rVV10, r²SCAN, PBEsol and the LDA, with Bader's charges by critic2 (60 atoms): 1,973 s on 16 vCPUs (AMD EPYC).", "a film's one-shot HSE06 single point in VASP, after one in r²SCAN+rVV10 (60 atoms): 1,527 s on 16 vCPUs (Intel Xeon).", "a crystal's single points in VASP, in r²SCAN+rVV10, r²SCAN, PBEsol and the LDA, with Bader's charges by critic2, 2 runs (6 to 24 atoms): 170 to 580 s each on 8 vCPUs (AMD EPYC).", "a crystal's one-shot HSE06 single point in VASP, after one in r²SCAN+rVV10, 2 runs (24 atoms): 318 to 511 s each on 16 vCPUs (AMD EPYC).", "a crystal's single points in VASP, in r²SCAN+rVV10, r²SCAN, PBEsol and the LDA, with Bader's charges by critic2 (24 atoms): 640 s on 16 vCPUs (AMD EPYC).", "a crystal's r²SCAN+rVV10 relaxation in VASP, with steps from PET-MAD, 2 runs (6 atoms): 218 to 370 s each on 8 vCPUs (AMD EPYC, Intel Xeon).", "a crystal's one-shot HSE06 single point in VASP, after one in r²SCAN+rVV10 (6 atoms): 351 s on 8 vCPUs (AMD EPYC)."]}